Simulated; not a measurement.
{"formula": "CaMgF4", "space_group": "C2/c", "property": "lattice thermal conductivity", "of": {"temperature_K": 600}, "method": {"name": "the phonons' Boltzmann equation with three-phonon, four-phonon and isotope scattering, and wave-like tunnelling between branches, on forces from r²SCAN", "program": "The DFT code, phono3py 4.13 and FourPhonon 1.3, with our own scripts for the force constants", "known_error": "In our test of r²SCAN near 300 K on 7 crystals with such strongly damped phonons, it was typically a factor of 1.4 from the measured value, and mostly too low."}, "notes": ["The crystal is taken as perfectly ordered, and any mixing of its elements on one kind of site, as in a solid solution, would usually lower the conductivity, and greatly if their masses differ widely.", "The conductivity is a mean over directions, for the perfect lattice as it is at 0 K, whether or not that survives to this temperature.", "The force constants were fitted to the forces in 118 randomly displaced supercells, with Born charges found by perturbation theory with r²SCAN.", "The strongest bonds set the cubic forces' share, which says little of a loosely held atom.", "The carriers' medians are weighted by the heat that each mode carries, and that of the free path needn't be the product of the other two. These medians follow whichever modes still carry the heat, so more scattering can raise them.", "Branches are counted from the lowest at each wavevector.", "The phonons' mesh has 770 wavevectors, and a listed mode's share of the heat is that of all its equivalent wavevectors together. The modes nearest Γ also stand for the longer waves that the mesh misses, so their shares, and those of the lowest frequencies, depend on the mesh. The four-phonon rates are sampled at random, so the lifetime and share of a mode that is scattered mostly that way can be far off.", "Tunnelling between branches is in the conductivity, and is left out of the shares of the heat and of the medians.", "An element's sites are numbered in the order in which the structure lists them.", "Wavevectors q are in the reciprocal axes of the conventional cell. After ≡ comes the shortest equivalent one.", "The remaining notes are on the crystal's structure and ground state.", "The gap of a halide in r²SCAN is typically 25 to 35% too narrow, by our tests."], "caution": "Some of these results are doubtful; see the notes after them.", "structure": {"cell": {"a": 6.907, "b": 10.84, "c": 5.081, "beta": 129.5}, "sites": [["Ca", "4e", 0, 0.1375, 0.25], ["Mg", "4e", 0, 0.5882, 0.25], ["F", "8f", 0.1494, 0.2907, 0.6493], ["F", "8f", 0.238, 0.4711, 0.2339]], "relaxed_in": "r²SCAN", "starting_structure": "a calculated one from the Alexandria database"}, "values": {"conductivity_W_per_m_K": 2.5, "conductivity_by_axis_W_per_m_K": {"a": 2.8, "b": 2.1, "c": 2.8}, "principal_conductivities_W_per_m_K": [2.1, 2.5, 2.8], "isotopically_pure_conductivity_W_per_m_K": 2.5, "conductivity_in_100_nm_grains_W_per_m_K": 2.3, "conductivity_by_axis_within_one_100_nm_grain_W_per_m_K": {"a": 2.6, "b": 2.0, "c": 2.6}, "frequency_below_which_heat_is_carried_in_100_nm_grains_cm-1": {"50%": 96, "90%": 318}, "percent_of_heat_by_the_lowest_three_branches_in_100_nm_grains": 64, "lattice_thermal_diffusivity_mm2_per_s": 0.77, "isochoric_heat_capacity_MJ_per_m3_K": 3.23, "heat_carriers": {"median_free_path_nm": 4.8, "median_speed_km_per_s": 3.3, "median_lifetime_ps": 1.3, "percent_of_heat_capacity_that_carries_half_the_heat": 1.2}, "frequency_below_which_heat_is_carried_cm-1": {"50%": 86, "90%": 306}, "percent_of_heat_by_frequency_cm-1": {"0 to 50": 21, "50 to 100": 37, "100 to 150": 14, "150 to 200": 8, "200 to 250": 6, "250 to 300": 4, "300 to 350": 4, "350 to 400": 3, "over 400": 4}, "percent_of_heat_by_branch": {"1": 18, "2": 28, "3": 21, "4": 2, "5": 2, "6": 2, "7 to 36": 26}, "modes_that_carry_the_most_heat": [{"branch": 3, "at": "q = (0, 1/5, 0)", "equivalent_wavevectors": 2, "frequency_cm-1": 39, "speed_km_per_s": 6.2, "lifetime_ps": 9.5, "percent_of_heat": 2.6}, {"branch": 2, "at": "q = (0, 0, 1/11)", "equivalent_wavevectors": 2, "frequency_cm-1": 30, "speed_km_per_s": 3.9, "lifetime_ps": 18, "percent_of_heat": 2.5}, {"branch": 3, "at": "q = (1/7, 0, −1/11)", "equivalent_wavevectors": 2, "frequency_cm-1": 51, "speed_km_per_s": 6.9, "lifetime_ps": 5.6, "percent_of_heat": 2.3}, {"branch": 3, "at": "q = (0, 0, 1/11)", "equivalent_wavevectors": 2, "frequency_cm-1": 51, "speed_km_per_s": 6.3, "lifetime_ps": 5.1, "percent_of_heat": 1.9}, {"branch": 2, "at": "q = (1/7, 1/5, −1/11)", "equivalent_wavevectors": 4, "frequency_cm-1": 37, "speed_km_per_s": 3.9, "lifetime_ps": 8.6, "percent_of_heat": 1.8}, {"branch": 2, "at": "q = (1/7, 0, −1/11)", "equivalent_wavevectors": 2, "frequency_cm-1": 28, "speed_km_per_s": 3.9, "lifetime_ps": 13, "percent_of_heat": 1.7}, {"branch": 3, "at": "q = (0, 1/5, 1/11)", "equivalent_wavevectors": 4, "frequency_cm-1": 64, "speed_km_per_s": 6.1, "lifetime_ps": 2.8, "percent_of_heat": 1.5}, {"branch": 1, "at": "q = (0, 1/5, 1/11)", "equivalent_wavevectors": 4, "frequency_cm-1": 35, "speed_km_per_s": 3.4, "lifetime_ps": 8.6, "percent_of_heat": 1.5}], "heat_capacity_weighted_anharmonic_linewidth_percent_of_frequency": 7.3, "cubic_forces_at_classical_thermal_displacements_percent_of_harmonic": 27, "four_phonon_percent_of_heat_carrying_phonons_scattering": 15, "tunnelling_percent_of_conductivity": 35}, "ground_state": {"method": "r²SCAN", "program": "dft", "energy_above_hull_meV_per_atom": 36, "magnetic_order": "none"}, "notes_on_the_results": {"notes": ["The direction of the lowest principal value lies along b.", "The conductivity would be 12% higher without four-phonon scattering, and unchanged in the relaxation-time approximation.", "Our own correction for the longest sound waves, which phono3py's mesh samples poorly, gives 8% of the conductivity.", "The grains' walls are taken to scatter every phonon. The conductivity in grains includes 0.88 W/(m K) of tunnelling, which was calculated again with the walls' scattering added to the modes' widths. The values by axis within one grain include tunnelling.", "Tunnelling isn't calculated again for the mean values without four-phonon scattering and with one isotope of each element, but is held at 0.88 W/(m K).", "By the fitted force constants, the lowest optical mode at Γ is 126 cm⁻¹, with 88% of its kinetic energy on F (54% on F1 and 34% on F2); and the lowest mode of the waves that double the cell, at the zone-boundary point q = (1, 0, 0) ≡ (0, 1, 0), is 85 cm⁻¹, with 58% of its kinetic energy on F (56% on F1) and 32% on Ca. A mode can be low because its atoms are heavy, so these shares needn't show which atom is held most loosely.", "At 600 K its phonons are strongly damped. Heat then also shifts their frequencies, which is left out, and can change the value by a third or more.", "A separate calculation of its harmonic spectrum, by frozen waves, found no imaginary mode at its own wavevectors.", "The remaining notes are on the crystal's structure and ground state.", "Learned potentials relaxed some other structures of this formula and put them higher, and DFT didn't calculate them, so one may still be lower."]}, "run_times": {"this_property": ["Drawing of randomly displaced supercells: 2 s on 4 vCPUs (AMD EPYC).", "r²SCAN single point, 108 runs: from 8 s (36 atoms, 4 k-points) to 26 s (60 atoms, 6 k-points) on 4 vCPUs (AMD EPYC), summing to 29 min.", "r²SCAN single point, 14 runs (60 atoms): from 7 s to 11 s (both of those: 2×2×2 k-mesh) on 16 vCPUs (AMD EPYC), summing to 2.0 min.", "r²SCAN DFPT permittivity and Born charges with their ground state (12 atoms, 75 k-points, further k-points of its own for the field's response): 83 s on 4 vCPUs (AMD EPYC 7R43).", "phono3py and FourPhonon, phonon Boltzmann transport with three-phonon scattering and randomly sampled four-phonon processes, after a fit of force constants to given forces (12 atoms, 770 three-phonon q-points): 6.4 min on 16 vCPUs (AMD EPYC).", "Together these used 4.2 vCPU-hours."]}}